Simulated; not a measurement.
{"formula": "CaMgHgCl6", "space_group": "P-31c", "property": "Bader charges", "method": {"name": "r²SCAN+rVV10, with Bader's analysis of the density", "program": "our DFT code", "known_error": "In our tests on over 100 crystals, our DFT code's and VASP's mean charges of an element differed by 0.01 e in the median, and by about 0.3 e at most, in perchlorates, where our DFT code's match a calculation with all the electrons."}, "notes": ["A Bader charge is not an oxidation state: in a salt it's usually smaller, and in an alloy it also counts how the atoms share the space.", "Our own script averages the atoms' charges, and gives any maximum of the density on a bond between two like atoms of a non-metal or metalloid to those atoms.", "The values leave out spin–orbit coupling.", "The remaining notes are on the crystal's structure and ground state.", "The gap of a halide in r²SCAN+rVV10 is typically 25 to 35% too narrow, by our tests."], "values": {"mean_charges_e": {"Ca": 1.62, "Mg": 1.74, "Hg": 0.98, "Cl": -0.72}, "mean_basin_volumes_Å3": {"Ca": 13.4, "Mg": 5.5, "Hg": 19.4, "Cl": 30.4}}, "structure": {"cell": {"a": 6.551, "c": 11.905}, "sites": [["Ca", "2b", 0, 0, 0], ["Mg", "2c", "1/3", "2/3", 0.25], ["Hg", "2d", "2/3", "1/3", 0.25], ["Cl", "12i", 0.0198, 0.3574, 0.1284]], "relaxed_in": "r²SCAN+rVV10", "starting_structure": "a calculated one from the Alexandria database"}, "ground_state": {"method": "r²SCAN+rVV10", "program": "our DFT code", "energy_above_hull_meV_per_atom": 29, "magnetic_order": "none"}, "run_times": {"this_property": ["Our DFT code, r²SCAN+rVV10 single point with Bader charges (18 atoms, 144 k-points): 26 s on 16 vCPUs (Intel Xeon)."]}}